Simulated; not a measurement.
{"formula": "Cu3Ag", "space_group": "Pmma", "property": "orbital make-up of the electronic states", "method": {"name": "r²SCAN, with Löwdin's projections of the states", "program": "our DFT code", "known_error": "In our tests on 61 crystals, our DFT code and VASP agreed within 0.05 eV on a centre and 1 point on a share nine times in ten, but another choice of orbitals often changes a share by 10 to 60% of itself, and typically moves a centre by 0.1 eV, or by 0.3 for an early metal's d and 0.7 for a metal's p."}, "notes": ["Our DFT code projects the states on free atoms' orbitals, made orthogonal by Löwdin's method, and our own script averages over energy, so counts and shares are approximate.", "A shell's centre is the mean energy of the middle 80% of its filled states, over all its element's atoms, and its marks are the means around their 10% and 90% points. Its count includes its share of the bonds, so a formally empty shell has one too.", "Energies are from the Fermi level, and states are counted down to −12 eV. A shell may have gaps between its marks, so its centre is a mean and needn't be a level. Weight in a distant band can pull a mark far out, and the centre too.", "Densities of states are of both spins, and are converged to about 5%, except beside narrow peaks and in dips. Those at the Fermi level are averaged over about 0.1 eV, so beside a steep edge they take in its tail."], "caution": "Some of these results are doubtful; see the notes after them.", "values": {"filled_shells": {"Cu 3d": {"electrons_per_atom": 9.8, "centre_eV": -2.83, "lower_mark_eV": -4.4, "upper_mark_eV": -1.8}, "Ag 4d": {"electrons_per_atom": 9.8, "centre_eV": -5.33, "lower_mark_eV": -6.4, "upper_mark_eV": -3.1}}, "states_at_the_fermi_level_per_eV_per_atom": 0.27, "mean_states_per_eV_per_atom_in_ranges_from_the_fermi_level": {"−1.5 to 0 eV": 0.31, "−0.3 to 0 eV": 0.26, "0 to 0.3 eV": 0.28, "0 to 1.5 eV": 0.26}, "shares_at_the_fermi_level_percent": {"Cu 3d": 24, "Ag 4d": 5, "the rest": 71}, "states_at_the_fermi_level_per_eV_per_atom_of_its_element": {"Cu 3d": 0.088, "Ag 4d": 0.052}}, "structure": {"cell": {"a": 3.748, "b": 3.706, "c": 7.451}, "sites": [["Cu", "2e", 0.25, 0, 0.1118], ["Cu", "2e", 0.25, 0, 0.642], ["Cu", "2f", 0.25, 0.5, 0.8871], ["Ag", "2f", 0.25, 0.5, 0.3646]], "relaxed_in": "r²SCAN", "starting_structure": "a calculated one from the Open Quantum Materials Database"}, "ground_state": {"method": "r²SCAN", "program": "our DFT code", "energy_above_hull_meV_per_atom": 88, "magnetic_order": "none"}, "notes_on_the_results": {"notes": ["Within 1.5 eV of the Fermi level the density of states, per eV and atom and averaged over about 0.1 eV, is highest (0.43) at the lower end of that range. Within 1.5 eV of the Fermi level it is lowest (0.25) at +1.05 eV.", "The rest of the states lies in shells that aren't named, such as most elements' outer s, or in no orbital, as between the atoms. At the Fermi level it is so large that the named shells are a poor description. Most metals' empty p shells aren't projected on, so their neighbours' counts and shares take in part of that weight.", "The remaining notes are on the crystal's structure and ground state.", "Another structure of this formula, one from OQMD in space group P4/nmm, lies 31 meV per atom below the crystal."]}, "run_times": {"this_property": ["Our DFT code, r²SCAN single point with density of states (8 atoms, 500 k-points, 2,916-point k-mesh for the density of states): 23 s on 16 vCPUs (AMD EPYC)."]}}